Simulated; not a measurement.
{"formula": "K3Ca2OsO6", "space_group": "C2/m", "property": "refractive index and optical absorption", "method": {"name": "r²SCAN by independent particles, moved to HSE06's gap, without excitons, local fields, phonons or spin–orbit coupling", "program": "dft", "known_error": "We have no test on magnets, and in our tests on 54 other crystals with direct gaps over 1.2 eV, it missed the refractive index measured below the gap by 3% on average."}, "notes": ["In a magnet one shift for all transitions is crude, and those within an ion's own shell, which colour many such crystals, are missing. If p, d or f levels of Os form a band edge, spin–orbit coupling mixes them, which can brighten a weak or forbidden transition, though not one that parity forbids, and can shrink the spread between polarisations.", "Spin–orbit coupling, which is left out, may change the gap and this spectrum.", "The onsets share the error of HSE06's gap. In our one test on a magnet of a 4d or 5d metal HSE06's gap was about 2 eV wider than the measured one, and in 44 magnetic insulators of 3d metals it missed by 0.7 eV on average.", "The remaining notes are on the crystal's structure and ground state.", "With spin–orbit coupling a gap in r²SCAN is usually too narrow, so it needn't be nearer the real one than the gap without.", "The magnetic orders were compared without spin–orbit coupling, which is strong on Os, and can change which is lowest.", "r²SCAN can choose the wrong magnetic order, or give one to a crystal that really has none."], "caution": "The crystal's structure or ground state is in some doubt; see the notes after the results.", "values": {"refractive_index_at_long_wavelengths": 1.92, "electronic_permittivity": 3.68, "refractive_index_at_589_nm": 1.98, "refractive_index_at_589_nm_by_polarisation": {"nearly perpendicular to the ab plane": 1.94, "at 4° from a": 1.99, "along b": 2.0}, "birefringence_at_long_wavelengths": 0.054, "birefringence_at_589_nm": 0.066, "abbe_number": 17, "onset_of_direct_absorption_at_1_per_μm_eV": 3.07, "onset_above_band_gap_eV": 0.09, "onset_of_direct_absorption_at_10_per_μm_eV": 3.17, "direct_absorption_at_589_nm_per_μm": 0, "efficiency_of_an_ideal_solar_cell_0.5_μm_thick_by_direct_absorption_percent": 2.4}, "structure": {"cell": {"a": 5.797, "b": 10.031, "c": 6.369, "beta": 107.77}, "sites": [["K", "2a", 0, 0, 0], ["K", "4g", 0, 0.331, 0], ["Ca", "4h", 0, 0.1665, 0.5], ["Os", "2d", 0, 0.5, 0.5], ["O", "4i", 0.2734, 0, 0.685], ["O", "8j", 0.2064, 0.3553, 0.6843]], "relaxed_in": "r²SCAN", "starting_structure": "a calculated one from the Alexandria database"}, "ground_state": {"method": "r²SCAN", "program": "dft", "energy_above_hull_meV_per_atom": 0, "magnetic_order": "antiferromagnetic"}, "notes_on_the_results": {"notes": ["Every transition is moved up by 1.28 eV, which makes the least direct gap 3.00 eV, as in HSE06. That is also its band gap, to within 0.02 eV.", "The transition across r²SCAN's least direct gap is weak: its Kane energy 2|p|²/m is 0.02 eV, as a mean over polarisations. No transition at that point up to 3.0 eV higher has a mean Kane energy of 1 eV.", "Some polarisation reaches 1 per μm at 3.01 eV, and at 3.12 eV all of them do, a spread of 0.11 eV. The first polarisation lies along b and the last at 9° from c, 90° apart.", "Up to 10 eV, the mean ε₂, smoothed by 0.1 eV, has 5 peaks, of which the lowest in energy and the most prominent are 1.2 at 3.2 eV, 6.2 at 5.1 eV, 4.2 at 7.8 eV and 4.3 at 9.0 eV.", "Sunlight (AM1.5G) offers 2.0 mA/cm² above the band gap of 2.98 eV, of which a film 500 nm thick on a mirror, with no reflection at its front, absorbs 1.0. With only the radiative loss of a perfect absorber with that gap, a film's efficiency would be 2.4%.", "The remaining notes are on the crystal's structure and ground state.", "Without a U, the gap in r²SCAN of a compound with moments on an open d shell can be several times too narrow."]}, "run_times": {"this_property": ["HSE06 single point with band energies (24 atoms, 24 k-points, bands at 4 k-points, spin-polarised): 2.8 min on 16 vCPUs (Intel Xeon).", "r²SCAN single point with independent-particle optics (24 atoms, 120 k-points, 30-point k-mesh for the optics, 204 bands, k·p interpolation between the k-points, spin-polarised): 2.0 min on 16 vCPUs (Intel Xeon).", "r²SCAN single point with independent-particle optics (24 atoms, 120 k-points, 1 k-point for the optics, 65 empty bands, spin-polarised): 71 s on 16 vCPUs (Intel Xeon).", "Together these used 95 vCPU-minutes."]}}